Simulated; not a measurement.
{"title": "First ligand exchange, on amorphous HfO₂ with 6.7 OH per nm²: AlCl₃ monomer binds at O–H and loses Cl as HCl", "sort": "first ligand exchange", "process": "Steps of this sort occur in a precursor's half-cycle of atomic layer deposition. These molecules and this surface are one of many combinations that were calculated for comparison, and need not be a working process.", "equation": "O–H* + AlCl₃ → O–AlCl₂* + HCl", "notation": "A star marks what is bound to the surface. AlCl₃ arrives as a monomer. Such compounds can form dimers or chains, and the energies leave out what it takes to part those.", "surface": "amorphous HfO₂ with 6.7 OH per nm²", "molecules": ["AlCl₃, aluminium trichloride", "HCl, hydrogen chloride"], "series": [{"series": "on several surfaces: AlCl₃ monomer binds at X–H and loses Cl as HCl", "what_changes": "the surface", "here": "amorphous HfO₂ with 6.7 OH per nm²"}, {"series": "on amorphous HfO₂ with 6.7 OH per nm²: AlL₃ binds at O–H and loses L as HL", "what_changes": "the ligand L", "here": "Cl (monomer)"}, {"series": "on amorphous HfO₂ with 6.7 OH per nm²: AlCl₃ monomer loses one Cl after another, the first as it arrives from the gas", "what_changes": "the number of ligands already lost", "here": 0}], "method": {"slab": "The slab was cut from a glass that the learned potential PET-MAD-S 1.6 quenched from the melt, and that r²SCAN+rVV10 relaxed to zero stress. Its lower part is held, and carries three split water molecules. That potential placed the water, and annealed the slab, and r²SCAN+rVV10 then chose among several forms. This is one patch of 1.2 nm² of one glass, whose sites differ from each other and from other patches'. For this record DFT relaxed all but the 49 held atoms of the slab's 105 (Hf₂₈H₁₄O₆₃), in a periodic cell of 11.05 by 10.82 Å at 92° (1.19 nm²) that is 27.5 Å high.", "dft": "Plane-wave PAW DFT in our DFT code, with a cutoff of 540 eV (around which the plane waves fade out), the Γ point alone, Gaussian smearing of 0.01 eV and a dipole correction. Each gas is one molecule in a box, at the same cutoff. Structures were converged on r²SCAN+rVV10's own forces, to 0.03 eV/Å unless a doubt says otherwise, by our optimiser, in which a learned potential only chooses the next point. Each energy is then a single point with a search for lower electronic states, magnetic ones included. The values in HSE06-D3(BJ), rev-vdW-DF2, RPBE and ωB97M-V are such single points on r²SCAN+rVV10's structures, and not those methods' own minima or saddles. RPBE has no dispersion term, so can put a state that dispersion binds, as it does a large adsorbed molecule, far too high.", "search": "Paths were searched with the potential PET-MAD (PET-MAD-S 1.6, learned from r²SCAN without spin), with D3(BJ) added. From 32 choices of reacting atoms it relaxed 195 poses with the bonds half made, tried to climb from 32 of them to saddles, and drove the bonds from 20 other starts, and found 16 paths, repeats included. The choices were of these sorts: at an OH bonded to one Hf, with that group's own hydrogen; at an OH bonded to two Hf, with that group's own hydrogen; at an OH bonded to one Hf, with the proton of a neighbour, an OH bonded to one Hf; at an OH bonded to one Hf, with the proton of a neighbour, an OH bonded to two Hf; at an OH bonded to two Hf, with the proton of a neighbour, an OH bonded to two Hf; at an OH bonded to two Hf, with that group's own hydrogen, from a start that also touches an OH bonded to one Hf; at an OH bonded to one Hf, with that group's own hydrogen, from a start that also touches an OH bonded to two Hf; at an OH bonded to two Hf, with that group's own hydrogen, from a start that also touches an O atom bonded to three Hf. A second learned potential made 168 further searches for saddles and relaxed 200 poses of the adsorbed gas. 6 of the lowest paths were then tried in DFT. The record gives one that runs downhill from the gas if there is one, and otherwise the lowest, preferring those without side reactions. Each saddle has a negative curvature in DFT, and was followed down on both sides. A lower path, or another reaction altogether, may exist. Any barrier between the gas and the path's start wasn't searched for in DFT.", "zero_point_terms": "They are harmonic, from the vibrations of 11 atoms at and around the reacting bonds, with all the others held. Each is for r²SCAN+rVV10's own states, and needn't suit a method whose value is between others.", "warnings": "The optimiser's points go through the program's interface for dynamics, which can warn of a trajectory's energy whenever the search jumps to an unrelated structure. A real change of electronic state at a given structure shows against its single point, and is then listed as a doubt."}, "known_errors": ["This sort of step missed our check against measurements. Against 4 measured apparent activation energies, of silanes with silica's OH and of water with Al–CH₃, with zero-point terms added, r²SCAN+rVV10 was off by 0.27 eV on average (31% of their mean size), and too low in 2. On the same structures the error was 0.26 eV (30%) in HSE06-D3(BJ), 0.28 eV (33%) in rev-vdW-DF2, 0.48 eV (56%) in RPBE. Of 5 differences over 0.3 eV between those cases, r²SCAN+rVV10 had the right sign in 3, and was off by 0.45 eV (55%) on average. One reference was measured in supercritical CO₂, and one is our slope through two measured rates. No barrier of a metal precursor, or on a nitride, was checked. As a rough test of energies, one molecule's ligand exchanges in r²SCAN+rVV10 released this share of a whole cycle's measured heat, which includes the film's condensation: 72% for Al₂O₃.", "In 97 random steps of this kind, searched with one potential, a second search with twice the tries found a path more than 0.1 eV lower, or one with no barrier, in 16, where barriers averaged 0.9 eV. Three slower ones hadn't ended, and neither search can find a mechanism that wasn't among its routes.", "On our structures, mostly of non-metals, VASP's single points repeated 133 of r²SCAN+rVV10's barriers to 0.008 eV on average (1% of their mean size), and 159 reaction energies to 0.012 eV (1%). A finer k-mesh moved such values by under 0.01 eV on average (under 1%), and by 0.17 eV at most.", "Energies are electronic ones, extrapolated to no smearing, with no zero-point, thermal or entropy terms and no spin–orbit coupling. They hold for this slab and coverage, and the slab's size wasn't varied for this case."], "doubts": ["Some of these results are doubtful; see the notes after them."], "reacting_bonds": {"site_and_mechanism": "at an OH bonded to two Hf, with that group's own hydrogen, from a start that also touches an O atom bonded to three Hf", "bonds_to_form": ["H98–Cl107", "Al106–O97"], "bonds_to_break": ["O97–H98"], "pairs_that_the_search_drew_together": ["Al106–O78"], "bonds_free_to_break_or_stay": ["Al106–Cl107"]}, "outcome": "Three saddles were found on the path. The path's largest rise is from the adsorbed complex to the products apart.", "values": [{"quantity": "barrier", "definition": "The energy of saddle 2 less that of the adsorbed complex. It's the path's largest rise from a minimum to a later saddle. The path itself starts 0.45 eV above the latter, and no barrier between those two was calculated.", "eV": {"r²SCAN+rVV10": 0.9, "HSE06-D3(BJ)": 0.86, "rev-vdW-DF2": 0.84, "RPBE": 1.15, "ωB97M-V": 0.91}, "agreement": "The slab's 4 methods with dispersion span 0.07 eV, or 8% of r²SCAN+rVV10's value.", "zero_point_term_to_add_eV": {"r²SCAN+rVV10": -0.07}}, {"quantity": "saddle's energy from the gas", "definition": "The energy of saddle 2 less that of the reactants apart. It's negative where the saddle lies below the gas's level.", "eV": {"r²SCAN+rVV10": -1.88, "HSE06-D3(BJ)": -2.08, "rev-vdW-DF2": -1.61, "RPBE": -0.42, "ωB97M-V": -1.84}, "agreement": "The slab's 4 methods with dispersion agree on the sign, and span 0.47 eV, or 25% of r²SCAN+rVV10's value. RPBE, without dispersion, has the same sign as r²SCAN+rVV10.", "zero_point_term_to_add_eV": {"r²SCAN+rVV10": -0.03}}, {"quantity": "reverse barrier, out of an earlier well", "definition": "The energy of saddle 2 less that of intermediate 3. It's the largest such rise on the way back from the path's end. Intermediate 3 comes before the step's own change is complete, and from the path's end back to it the largest rise is only 0.02 eV in r²SCAN+rVV10.", "eV": {"r²SCAN+rVV10": 0.55, "HSE06-D3(BJ)": 0.54, "rev-vdW-DF2": 0.52, "RPBE": 0.62, "ωB97M-V": 0.58}, "agreement": "The slab's 4 methods with dispersion span 0.06 eV, or 11% of r²SCAN+rVV10's value.", "zero_point_term_to_add_eV": {"r²SCAN+rVV10": -0.06}}, {"quantity": "largest rise", "definition": "Each method's own largest rise from one state to a later one, between the reactants and the products, among the states that it calculated. In r²SCAN+rVV10 it's from the adsorbed complex to the products apart.", "eV": {"r²SCAN+rVV10": 1.11, "HSE06-D3(BJ)": 1.09, "rev-vdW-DF2": 0.97, "RPBE": 1.15, "ωB97M-V": 1.01}, "agreement": "The slab's 4 methods with dispersion span 0.14 eV, or 13% of r²SCAN+rVV10's value.", "zero_point_term_to_add_eV": {"r²SCAN+rVV10": -0.15}}, {"quantity": "adsorption energy", "definition": "The energy of the adsorbed complex less that of the reactants apart. It's negative where the gas binds, before it reacts. Only places near the reacting sites were searched.", "eV": {"r²SCAN+rVV10": -2.78, "HSE06-D3(BJ)": -2.94, "rev-vdW-DF2": -2.45, "RPBE": -1.57, "ωB97M-V": -2.75}, "agreement": "The slab's 4 methods with dispersion agree on the sign, and span 0.49 eV, or 18% of r²SCAN+rVV10's value. RPBE, without dispersion, has the same sign as r²SCAN+rVV10.", "zero_point_term_to_add_eV": {"r²SCAN+rVV10": 0.04}}, {"quantity": "reaction energy", "definition": "The energy of the products apart less that of the reactants apart. It's negative where the step releases energy. The surface after was relaxed from this path's end, and may not be in its lowest form.", "eV": {"r²SCAN+rVV10": -1.67, "HSE06-D3(BJ)": -1.85, "rev-vdW-DF2": -1.48, "RPBE": -0.8, "ωB97M-V": -1.74}, "agreement": "The slab's 4 methods with dispersion agree on the sign, and span 0.37 eV, or 22% of r²SCAN+rVV10's value. RPBE, without dispersion, has the same sign as r²SCAN+rVV10.", "zero_point_term_to_add_eV": {"r²SCAN+rVV10": -0.11}}, {"quantity": "reaction energy to the lowest product found", "definition": "The same equation's energy, to the lowest product of a separate search over sites and conformers, which a learned potential proposed and DFT relaxed. No path to that product was calculated. This case's series take this value. Its route or site, before it relaxed: at an OH bonded to one Hf, with the proton of a neighbour, an OH bonded to one Hf. In it O100 is bonded to Al106 and Hf71; H101 is bonded to O103; O103 is bonded to H101, Al106 and Hf55; Al106 is bonded to O100, O103, Cl109 and Cl107.", "eV": {"r²SCAN+rVV10": -1.97, "HSE06-D3(BJ)": -2.08, "rev-vdW-DF2": -1.75, "RPBE": -1.24, "ωB97M-V": -1.97}, "agreement": "The slab's 4 methods with dispersion agree on the sign, and span 0.33 eV, or 17% of r²SCAN+rVV10's value. RPBE, without dispersion, has the same sign as r²SCAN+rVV10."}, {"quantity": "reaction energy before anything leaves", "definition": "The energy of the path's end less that of the reactants apart.", "eV": {"r²SCAN+rVV10": -2.17, "HSE06-D3(BJ)": -2.36, "rev-vdW-DF2": -1.94, "RPBE": -0.87, "ωB97M-V": -2.16}, "agreement": "The slab's 4 methods with dispersion agree on the sign, and span 0.42 eV, or 19% of r²SCAN+rVV10's value. RPBE, without dispersion, has the same sign as r²SCAN+rVV10.", "zero_point_term_to_add_eV": {"r²SCAN+rVV10": -0.06}}, {"quantity": "desorption energy of what leaves", "definition": "The energy of the products apart less that of the path's end. It includes the surface's relaxation afterwards, and no barrier to it was searched for.", "eV": {"r²SCAN+rVV10": 0.5, "HSE06-D3(BJ)": 0.52, "rev-vdW-DF2": 0.46, "RPBE": 0.07, "ωB97M-V": 0.41}, "agreement": "The slab's 4 methods with dispersion agree on the sign, and span 0.11 eV, or 22% of r²SCAN+rVV10's value. RPBE, without dispersion, has the same sign as r²SCAN+rVV10.", "zero_point_term_to_add_eV": {"r²SCAN+rVV10": -0.05}}], "rate_constants": {"about": "log₁₀ of rates in s⁻¹ over one saddle at one site, by harmonic transition-state theory. Each takes its method's energies, and r²SCAN+rVV10's quantum vibrations of the atoms that the zero-point terms cover, with those under 50 cm⁻¹ raised to that. The spread is that of the methods with dispersion. It isn't the whole error, since tunnelling, other paths, anharmonic motion and the other atoms' entropy are left out. None is given where a barrier is too low for the theory, or from a molecule that the method binds by under 3kT. They haven't been checked against measurements, and aren't rates of growth or etching.", "tables": [{"of": "From the adsorbed complex over saddle 2. The molecule can desorb instead, so this doesn't rank gases by how readily they react. The products lie above this saddle, so the whole step can be far slower.", "rates": [{"celsius": 100, "log10_per_second": {"r²SCAN+rVV10": 1.3, "HSE06-D3(BJ)": 1.9, "rev-vdW-DF2": 2.0, "RPBE": -2.1, "ωB97M-V": 1.2}, "spread_in_decades": 0.8}, {"celsius": 200, "log10_per_second": {"r²SCAN+rVV10": 3.6, "HSE06-D3(BJ)": 4.1, "rev-vdW-DF2": 4.2, "RPBE": 1.0, "ωB97M-V": 3.6}, "spread_in_decades": 0.6}, {"celsius": 300, "log10_per_second": {"r²SCAN+rVV10": 5.2, "HSE06-D3(BJ)": 5.6, "rev-vdW-DF2": 5.7, "RPBE": 3.0, "ωB97M-V": 5.1}, "spread_in_decades": 0.6}, {"celsius": 400, "log10_per_second": {"r²SCAN+rVV10": 6.2, "HSE06-D3(BJ)": 6.6, "rev-vdW-DF2": 6.7, "RPBE": 4.4, "ωB97M-V": 6.2}, "spread_in_decades": 0.5}]}, {"of": "Backwards from intermediate 3 over saddle 2.", "rates": [{"celsius": 100, "log10_per_second": {"r²SCAN+rVV10": 5.9, "HSE06-D3(BJ)": 6.0, "rev-vdW-DF2": 6.3, "RPBE": 4.9, "ωB97M-V": 5.4}, "spread_in_decades": 0.9}, {"celsius": 200, "log10_per_second": {"r²SCAN+rVV10": 7.3, "HSE06-D3(BJ)": 7.4, "rev-vdW-DF2": 7.6, "RPBE": null, "ωB97M-V": 6.9}, "spread_in_decades": 0.7}, {"celsius": 300, "log10_per_second": {"r²SCAN+rVV10": 8.2, "HSE06-D3(BJ)": 8.3, "rev-vdW-DF2": 8.5, "RPBE": null, "ωB97M-V": 7.9}, "spread_in_decades": 0.6}, {"celsius": 400, "log10_per_second": {"r²SCAN+rVV10": 8.8, "HSE06-D3(BJ)": 8.9, "rev-vdW-DF2": 9.1, "RPBE": null, "ωB97M-V": 8.6}, "spread_in_decades": 0.5}]}]}, "notes": ["Where two minima follow each other on the path, the saddle between them wasn't located. They can differ in conformation or in bonding."], "states": {"about": "All of these are r²SCAN+rVV10's, unless a key names another method. An atom's number is its place in the cell, and a bonded neighbour is any atom within about 1.3 times the sum of the covalent radii, which at a saddle can be a mere contact. Energies count from the surface before the step, with any arriving gas far away. An imaginary wavenumber is from DFT's curvature along a direction that the optimiser's model gave, so its size is a lower limit. Stiff vibrations are the harmonic ones above 1300 cm⁻¹, of the atoms around the reacting bonds alone. A slab's gap and edges are those of the whole thin slab at its k-points, surface states and underside included, so they aren't the material's own. Where a molecule has no bound empty level, its LUMO is a state of its box. The dipole is the whole cell's, and is positive where its positive end is on top.", "in_order": [{"state": "the surface before the step", "is": "a minimum", "lengths_Å": {"O97–H98": 0.96}, "stiff_vibrations_per_cm": [3784], "bonded_neighbours_Å": {"O78": "Hf62 2.00, Hf79 2.15, Hf84 2.16", "O97": "H98 0.96, Hf79 2.16, Hf55 2.18", "H98": "O97 0.96"}, "bader_charges_e": {"O78": -1.35, "O97": -1.29, "H98": 0.59}, "gap_eV": {"r²SCAN+rVV10": 4.29, "HSE06-D3(BJ)": 5.31}, "band_edges_from_the_vacuum_eV": {"r²SCAN+rVV10": {"highest_filled": -5.69, "lowest_empty": -1.4}, "HSE06-D3(BJ)": {"highest_filled": -6.39, "lowest_empty": -1.07}}, "dipole_e_Å": 0.45}, {"state": "the arriving gas", "is": "a molecule of AlCl₃", "lengths_Å": {"Al106–Cl107": 2.07}, "bonded_neighbours_Å": {"Al106": "Cl108 2.07, Cl109 2.07, Cl107 2.07", "Cl107": "Al106 2.07"}, "bader_charges_e": {"Al106": 2.44, "Cl107": -0.81}, "homo_lumo_gap_eV": {"r²SCAN+rVV10": 6.51, "HSE06-D3(BJ)": 7.14}}, {"state": "the adsorbed complex", "is": "a minimum off the path, the lowest that was found with the gas whole, which may lie at another site", "energy_eV": -2.78, "lengths_Å": {"Al106–Cl107": 2.12, "Al106–O100": 1.78, "Al106–H101": 2.29}, "stiff_vibrations_per_cm": [3789], "bonded_neighbours_Å": {"O100": "H101 1.02, Al106 1.78, Hf71 2.11", "H101": "O100 1.02", "Al106": "O100 1.78, Cl107 2.12, Cl109 2.14, Cl108 2.16", "Cl107": "Al106 2.12"}, "bader_charges_e": {"O100": -1.46, "H101": 0.65, "Al106": 2.5, "Cl107": -0.84, "sum over the atoms from the gas": 0.01}, "gap_eV": {"r²SCAN+rVV10": 4.29, "HSE06-D3(BJ)": 5.4}, "dipole_e_Å": -0.27, "other_bonds_since_the_reactants": "O100–Al106 formed"}, {"state": "the path's start", "is": "a minimum", "energy_eV": -2.34, "lengths_Å": {"H98–Cl107": 2.06, "Al106–O97": 3.55, "O97–H98": 0.98, "Al106–O78": 1.8, "Al106–Cl107": 2.16}, "other_bonds_since_the_reactants": "Hf24–O51 formed, and O51–Hf55 parted"}, {"state": "saddle 1", "is": "a saddle", "energy_eV": -2.07, "lengths_Å": {"H98–Cl107": 2.35, "Al106–O97": 2.58, "O97–H98": 0.97, "Al106–O78": 1.83, "Al106–Cl107": 2.17}, "angles_deg": {"O97–H98–Cl107": 112, "Al106–Cl107–H98": 77, "H98–O97–Al106": 94, "Cl107–Al106–O97": 74}, "imaginary_wavenumber_per_cm": 100, "stiff_vibrations_per_cm": [3732], "bonded_neighbours_Å": {"O78": "Al106 1.83, Hf62 2.11, Hf84 2.27, Hf79 2.32", "O97": "H98 0.97, Hf79 2.14, Hf55 2.19", "H98": "O97 0.97", "Al106": "O78 1.83, Cl109 2.14, Cl107 2.17, Cl108 2.19", "Cl107": "Al106 2.17"}, "bader_charges_e": {"O78": -1.52, "O97": -1.35, "H98": 0.62, "Al106": 2.5, "Cl107": -0.83}, "gap_eV": {"r²SCAN+rVV10": 4.37, "HSE06-D3(BJ)": 5.48}, "dipole_e_Å": -0.17, "other_bonds_since_the_reactants": "Hf62–Cl108 formed, and O51–Hf55 parted"}, {"state": "intermediate 1", "is": "a minimum", "energy_eV": -2.35, "lengths_Å": {"H98–Cl107": 2.48, "Al106–O97": 1.91, "O97–H98": 0.97, "Al106–O78": 1.94, "Al106–Cl107": 2.2}, "other_bonds_since_the_reactants": "Hf62–Cl108 formed"}, {"state": "saddle 2", "is": "a saddle", "energy_eV": -1.88, "lengths_Å": {"H98–Cl107": 1.73, "Al106–O97": 1.85, "O97–H98": 1.06, "Al106–O78": 1.84, "Al106–Cl107": 2.87}, "angles_deg": {"O97–H98–Cl107": 147, "Al106–Cl107–H98": 51, "H98–O97–Al106": 97, "Cl107–Al106–O97": 65}, "imaginary_wavenumber_per_cm": 112, "stiff_vibrations_per_cm": [2142], "bonded_neighbours_Å": {"O78": "Al106 1.84, Hf62 2.08, Hf84 2.26, Hf79 2.34", "O97": "H98 1.06, Al106 1.85, Hf79 2.21, Hf55 2.27", "H98": "O97 1.06", "Al106": "O78 1.84, O97 1.85, Cl109 2.10, Cl108 2.16", "Cl107": "none"}, "bader_charges_e": {"O78": -1.5, "O97": -1.47, "H98": 0.59, "Al106": 2.52, "Cl107": -0.74}, "gap_eV": {"r²SCAN+rVV10": 4.3, "HSE06-D3(BJ)": 5.32}, "dipole_e_Å": -0.44, "other_bonds_since_the_reactants": "Hf62–Cl108 formed"}, {"state": "intermediate 2", "is": "a minimum", "energy_eV": -2.18, "lengths_Å": {"H98–Cl107": 1.76, "Al106–O97": 1.82, "O97–H98": 1.07, "Al106–O78": 1.78, "Al106–Cl107": 3.9}, "other_bonds_since_the_reactants": "O51–Hf55 parted"}, {"state": "intermediate 3", "is": "a minimum", "energy_eV": -2.43, "lengths_Å": {"H98–Cl107": 2.08, "Al106–O97": 1.8, "O97–H98": 0.99, "Al106–O78": 1.78, "Al106–Cl107": 4.56}, "stiff_vibrations_per_cm": [3164], "bonded_neighbours_Å": {"O78": "Al106 1.78, Hf62 2.10, Hf84 2.31, Hf79 2.33", "O97": "H98 0.99, Al106 1.80, Hf79 2.30, Hf55 2.47", "H98": "O97 0.99", "Al106": "O78 1.78, O97 1.80, Cl109 2.10, Cl108 2.13", "Cl107": "Hf74 2.63"}, "bader_charges_e": {"O78": -1.52, "O97": -1.47, "H98": 0.63, "Al106": 2.52, "Cl107": -0.73}, "gap_eV": {"r²SCAN+rVV10": 4.27, "HSE06-D3(BJ)": 5.39}, "dipole_e_Å": -0.38, "other_bonds_since_the_reactants": "Hf74–Cl107 formed"}, {"state": "saddle 3", "is": "a saddle", "energy_eV": -2.15, "lengths_Å": {"H98–Cl107": 1.53, "Al106–O97": 1.8, "O97–H98": 1.23, "Al106–O78": 1.79, "Al106–Cl107": 3.73}, "angles_deg": {"O97–H98–Cl107": 175, "Al106–Cl107–H98": 29, "H98–O97–Al106": 110, "Cl107–Al106–O97": 45}, "imaginary_wavenumber_per_cm": 120, "bonded_neighbours_Å": {"O78": "Al106 1.79, Hf62 2.07, Hf84 2.26, Hf79 2.37", "O97": "H98 1.23, Al106 1.80, Hf79 2.22, Hf55 2.27", "H98": "O97 1.23, Cl107 1.53", "Al106": "O78 1.79, O97 1.80, Cl109 2.10, Cl108 2.14", "Cl107": "H98 1.53"}, "bader_charges_e": {"O78": -1.52, "O97": -1.48, "H98": 0.53, "Al106": 2.52, "Cl107": -0.65}, "gap_eV": {"r²SCAN+rVV10": 4.31, "HSE06-D3(BJ)": 5.43}, "dipole_e_Å": -0.48}, {"state": "the path's end", "is": "a minimum", "energy_eV": -2.17, "lengths_Å": {"H98–Cl107": 1.35, "Al106–O97": 1.78, "O97–H98": 1.59, "Al106–O78": 1.78, "Al106–Cl107": 3.77}, "stiff_vibrations_per_cm": [2009], "bonded_neighbours_Å": {"O78": "Al106 1.78, Hf62 2.07, Hf84 2.25, Hf79 2.42", "O97": "Al106 1.78, Hf79 2.16, Hf55 2.21", "H98": "Cl107 1.35", "Al106": "O97 1.78, O78 1.78, Cl109 2.11, Cl108 2.15", "Cl107": "H98 1.35"}, "bader_charges_e": {"O78": -1.52, "O97": -1.49, "H98": 0.42, "Al106": 2.52, "Cl107": -0.48}, "gap_eV": {"r²SCAN+rVV10": 4.31, "HSE06-D3(BJ)": 5.43}, "dipole_e_Å": -0.31}, {"state": "the surface after the step", "is": "a minimum", "lengths_Å": {"Al106–O97": 1.76, "Al106–O78": 1.79}, "bonded_neighbours_Å": {"O78": "Al106 1.79, Hf62 2.06, Hf84 2.25, Hf79 2.45", "O97": "Al106 1.76, Hf79 2.11, Hf55 2.14", "Al106": "O97 1.76, O78 1.79, Cl109 2.11, Cl108 2.15"}, "bader_charges_e": {"O78": -1.52, "O97": -1.5, "Al106": 2.52}, "gap_eV": {"r²SCAN+rVV10": 4.32, "HSE06-D3(BJ)": 5.43}, "band_edges_from_the_vacuum_eV": {"r²SCAN+rVV10": {"highest_filled": -6.47, "lowest_empty": -2.15}, "HSE06-D3(BJ)": {"highest_filled": -7.19, "lowest_empty": -1.76}}, "dipole_e_Å": -0.04}, {"state": "the leaving gas", "is": "a molecule of HCl", "lengths_Å": {"H98–Cl107": 1.28}, "stiff_vibrations_per_cm": [2970], "bonded_neighbours_Å": {"H98": "Cl107 1.28", "Cl107": "H98 1.28"}, "bader_charges_e": {"H98": 0.29, "Cl107": -0.29}, "homo_lumo_gap_eV": {"r²SCAN+rVV10": 7.77, "HSE06-D3(BJ)": 8.29}}]}, "structures": {"about": "Positions in Å of the reacting groups and the atoms that hold them, with the vacuum along +z. The slab is periodic in its plane, so two bonded atoms may be printed a cell apart. The minima and saddles are r²SCAN+rVV10's.", "the path's start": "Hf55 4.26 4.91 16.95; Hf62 -0.84 5.12 14.62; O78 0.64 4.95 16.15; Hf79 1.92 3.31 15.11; Hf84 1.96 6.91 15.39; O97 2.91 3.18 17.03; H98 2.38 3.11 17.85; Al106 -0.03 5.03 17.81; Cl107 1.02 3.79 19.24; Cl108 -1.99 4.16 17.61; Cl109 -0.04 7.01 18.56", "saddle 1": "Hf55 4.22 4.89 16.93; Hf62 -0.85 5.12 14.64; O78 0.74 5.07 16.03; Hf79 1.93 3.30 15.10; Hf84 1.94 6.89 15.38; O97 2.48 3.59 17.15; H98 2.45 3.00 17.92; Al106 0.29 4.81 17.78; Cl107 0.93 3.73 19.56; Cl108 -1.54 3.74 17.23; Cl109 0.05 6.82 18.48", "saddle 2": "Hf55 4.20 4.82 16.87; Hf62 -0.85 5.11 14.63; O78 0.73 5.06 15.98; Hf79 1.93 3.29 15.05; Hf84 1.95 6.87 15.35; O97 2.30 3.62 17.19; H98 2.30 2.81 17.88; Al106 0.65 4.30 17.65; Cl107 1.39 1.88 19.01; Cl108 -1.25 3.34 17.21; Cl109 0.66 5.70 19.22", "saddle 3": "Hf55 4.17 4.70 16.86; Hf62 -0.86 5.12 14.59; O78 0.68 5.11 15.98; Hf79 1.91 3.27 15.13; Hf84 1.96 6.87 15.34; O97 2.23 3.61 17.30; H98 2.37 2.65 18.06; Al106 0.69 4.47 17.65; Cl107 2.43 1.49 19.05; Cl108 -0.95 3.10 17.53; Cl109 0.65 5.82 19.25", "the path's end": "Hf55 4.14 4.69 16.86; Hf62 -0.86 5.13 14.60; O78 0.67 5.14 15.99; Hf79 1.92 3.26 15.14; Hf84 1.96 6.86 15.34; O97 2.25 3.61 17.24; H98 2.38 2.42 18.29; Al106 0.74 4.46 17.64; Cl107 2.37 1.46 19.24; Cl108 -0.90 3.08 17.57; Cl109 0.73 5.78 19.28"}, "notes_on_the_results": {"doubts": ["The path's start lies 0.45 eV above the adsorbed complex. No path up to it was converged, so a higher saddle may lie there. Or a much easier way may start from that complex."]}, "run_times": ["search for the step's paths with the learned potential PET-MAD and D3(BJ) (109 atoms): 3,381 s on 16 vCPUs (Intel Xeon).", "first guesses at the step's saddles with the learned potential PET-MAD and D3(BJ) (109 atoms): 387 s on 16 vCPUs (AMD EPYC).", "searches for saddles and their ends with a learned potential, and not DFT, 3 runs (109 atoms): 11 to 248 s each on one shared H100.", "turning groups about their bonds, with no energies: 2 s on 4 vCPUs (Intel Xeon).", "relaxations with a learned potential, and not DFT, 2 runs (107 to 109 atoms): 26 to 32 s each on one shared H100.", "checks of the proposed structures with the learned potential PET-MAD and D3(BJ), 2 runs (109 atoms): 36 to 1,527 s each on 8 vCPUs (AMD EPYC, Intel Xeon).", "r²SCAN+rVV10 relaxation in our DFT code, with the learned potential PET-MAD choosing the steps, 10 runs (105 to 109 atoms): 56 to 144 s each on 16 vCPUs (AMD EPYC, Intel Xeon).", "r²SCAN+rVV10 single point in our DFT code, with a search for lower electronic states, 18 runs (105 to 109 atoms): 90 to 460 s each on 16 vCPUs (AMD EPYC, AMD EPYC 9755, Intel Xeon, Intel Xeon 6975P-C).", "r²SCAN+rVV10 relaxation of a molecule in our DFT code, with the learned potential PET-MAD choosing the steps, 2 runs (2 to 4 atoms): 16 s each on 8 vCPUs (AMD EPYC).", "r²SCAN+rVV10 single point of a molecule in our DFT code, with a search for lower electronic states, 2 runs (2 to 4 atoms): 15 to 17 s each on 8 vCPUs (AMD EPYC).", "r²SCAN+rVV10 search for saddles and their ends in our DFT code, with the learned potential PET-MAD choosing the steps (109 atoms): 1,548 s on 16 vCPUs (AMD EPYC).", "search for the lowest product with the learned potential PET-MAD and D3(BJ) (109 atoms): 453 s on 16 vCPUs (AMD EPYC).", "rev-vdW-DF2 single point in our DFT code, with a search for lower electronic states, 3 runs (105 to 109 atoms): 54 to 79 s each on 16 vCPUs (AMD EPYC, Intel Xeon).", "RPBE single point in our DFT code, with a search for lower electronic states, 3 runs (105 to 109 atoms): 57 to 116 s each on 16 vCPUs (Intel Xeon).", "HSE06-D3(BJ) single point in our DFT code, with a search for lower electronic states, 2 runs (107 to 109 atoms): 20 to 37 s each on one H100.", "ωB97M-V single point in our DFT code, with a search for lower electronic states, 2 runs (107 to 109 atoms): 49 to 62 s each on one H100.", "rev-vdW-DF2 single point of a molecule in our DFT code, with a search for lower electronic states, 2 runs (2 to 4 atoms): 15 to 22 s each on 8 vCPUs (AMD EPYC, Intel Xeon).", "RPBE single point of a molecule in our DFT code, with a search for lower electronic states, 2 runs (2 to 4 atoms): 9 to 10 s each on 8 vCPUs (AMD EPYC, Intel Xeon).", "HSE06-D3(BJ) single point of a molecule in our DFT code, with a search for lower electronic states, 2 runs (2 to 4 atoms): 15 to 18 s each on 8 vCPUs (AMD EPYC, Intel Xeon).", "ωB97M-V single point of a molecule in our DFT code, with a search for lower electronic states, 2 runs (2 to 4 atoms): 33 to 51 s each on 8 vCPUs (AMD EPYC, Intel Xeon).", "HSE06-D3(BJ) single point in our DFT code, with a search for lower electronic states (105 atoms): 16 s on one H200.", "ωB97M-V single point in our DFT code, with a search for lower electronic states (105 atoms): 34 s on one H200.", "rev-vdW-DF2 single points on 6 structures in our DFT code, with a search for lower electronic states (109 atoms): 479 s on 16 vCPUs (Intel Xeon 6975P-C).", "RPBE single points on 6 structures in our DFT code, with a search for lower electronic states (109 atoms): 335 s on 16 vCPUs (AMD EPYC).", "HSE06-D3(BJ) single points on 6 structures in our DFT code, with a search for lower electronic states (109 atoms): 110 s on one H100.", "ωB97M-V single points on 6 structures in our DFT code, with a search for lower electronic states (109 atoms): 290 s on one H100.", "r²SCAN+rVV10 force constants by finite differences in our DFT code, 8 runs (105 to 109 atoms): 462 to 1,897 s each on 16 vCPUs (AMD EPYC, Intel Xeon).", "r²SCAN+rVV10 force constants by finite differences in our DFT code, 2 runs (2 to 4 atoms): 36 to 61 s each on 8 vCPUs (AMD EPYC, Intel Xeon)."]}